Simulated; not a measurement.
{"formula": "Ba4As2O", "space_group": "I4/mmm", "property": "effective masses", "method": {"name": "r²SCAN+rVV10 without spin–orbit coupling or phonons, as the bare bands' conductivity masses, averaged over each edge's carriers at 300 K", "program": "The DFT code and BoltzTraP2 26.3.1", "known_error": "In our tests against HSE06 with spin–orbit coupling, r²SCAN's mean masses were 8% off for the electrons of 12 semiconductors and 13% off for the holes of nine, which were mostly too light."}, "notes": ["A carrier's mass is the harmonic mean over directions.", "The distance to the next band is the least at one k-point, among the states within 0.1 eV of the edge.", "Coordinates of k are in the reciprocal axes of the conventional cell."], "caution": "The crystal's structure or ground state is in some doubt; see the notes after the results.", "structure": {"cell": {"a": 5.134, "c": 17.242}, "sites": [["Ba", "4c", 0, 0.5, 0], ["Ba", "4e", 0, 0, 0.175], ["As", "4e", 0, 0, 0.364], ["O", "2a", 0, 0, 0]], "relaxed_in": "r²SCAN+rVV10", "starting_structure": "a calculated one from the Materials Project"}, "values": {"electron_mass_mₑ": 0.29, "electron_masses_by_direction_mₑ": {"in the ab plane": 0.22, "along c": 0.84}, "electron_density_of_states_mass_mₑ": 0.33, "effective_density_of_conduction_states_at_300_K_per_cm3": 4.7e+18, "conduction_bottom_at": "zone-boundary point k = (0, 0, 1)", "distance_to_the_next_conduction_band_eV": 0.51, "hole_mass_mₑ": 0.45, "hole_masses_by_direction_mₑ": {"in the ab plane": 0.32, "along c": 2.0}, "hole_density_of_states_mass_mₑ": 0.99, "effective_density_of_valence_states_at_300_K_per_cm3": 2.5e+19, "valence_top_at": "zone-boundary point k = (0, 0, 1)", "distance_to_the_next_valence_band_eV": 0.0}, "ground_state": {"method": "r²SCAN+rVV10", "program": "dft", "energy_above_hull_meV_per_atom": 0, "magnetic_order": "none"}, "notes_on_the_results": {"notes": ["Two bands meet at the valence top.", "The remaining notes are on the crystal's structure and ground state.", "At its size, the gap in r²SCAN+rVV10 is typically 20 to 40% too narrow, by our tests, and can be under half the real one."]}, "run_times": {"this_property": ["r²SCAN+rVV10 single point with band energies, 2 runs (7 atoms, 100 k-points): 9 s (bands at 1 k-point) and 13 s (bands at 30 k-points) on 4 vCPUs (AMD EPYC).", "r²SCAN+rVV10 single point with band energies, 5 runs (7 atoms, 100 k-points): from 6 s (bands at 140 k-points) to 16 s (bands at 320 k-points) on 16 vCPUs, summing to 57 s.", "BoltzTraP2, band interpolation and Boltzmann transport (7 atoms, 4 bands, 587 irreducible k-points): 14 s on 4 vCPUs (AMD EPYC).", "Together these used 18 vCPU-minutes."]}}